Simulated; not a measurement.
{"film": "amorphous In–Ga oxide (In:Ga = 1:2)", "defect": "an oxygen vacancy", "method": "Plane-wave PAW DFT in VASP 6.6.1, with the potentials In_d, Ga_d_GW, Zn, O and H, at 450 eV, in a periodic amorphous cell of about 72 metal atoms, made self-consistent at the one k-point (¼, ¼, ¼). Each run begins with a rough one in PBEsol, which in a charged cell gives a BRMIX warning, as it starts from neutral atoms. Every run is a single point at a structure that r²SCAN relaxed in our DFT code, in a cell that a learned potential had quenched. A defect's structure is a minimum from a search about one site. It needn't be the lowest there, nor its charge the stable one. The cell has one defect for about 100 O, and a uniform background cancels any charge. Its O are matched to the perfect film's by the least movement, which also names any vacant site, and a distance from the defect is from the nearest of that site and its H. The O K edge is the absorption of X-rays by one O's 1s electron, in the dipole approximation, as the mean of three polarisations. The cell is made self-consistent, without spin, with a whole 1s electron or half of one taken from that O and from the cell, in the meta-GGA r²SCAN or LAK. With that density held, the empty levels are found at four special k-points. A line's energy is its level, plus the cost in total energy of the whole hole in the same functional, plus one constant for each method, which puts crystalline ZnO's highest peak at 537.6 eV, the median of seven published spectra, which span 1.1 eV. Lines are Gaussians, 1 eV wide at half height, and there are no vibrations or excitations of a second electron. Everything is for 528 to 548 eV. The edge is where the cross-section first reaches 0.25 Mb, the mean energy is weighted by it, and a peak is a maximum that stands out by 3% of the highest. An initial-state shift is the depth of r²SCAN's 1s level with no hole, less the mean in the perfect cell. For that, the levels of the half of the atoms that lie furthest from the defect are aligned with the perfect cell's. The O is the hydroxyl's, or at a vacancy the one within 4 Å whose level the vacancy changes most, up or down. It's compared with the O at the same site of the perfect film. A film's spectrum would be the mean over all its O. In, Ga and Zn count as bonded to O within 2.65, 2.35 and 2.5 Å, and to H within 2.45, 2.2 and 2.25, and H to O within 1.3.", "film's_making": "The film is modelled by 8 cubic, periodic and stoichiometric cells of 180 atoms, with no surface and no hydrogen of their own. A learned potential cooled each from a melt, at 10 K/ps from 1,900 to 700 K, at no pressure. r²SCAN relaxed the cells to zero pressure, though a cube keeps a shear stress of about 1 GPa, and aged them: it put a vacancy (neutral, and +2) or a proton at each O, or a hydride beside each metal atom, relaxed, undid that and relaxed again, and kept any form that was over 0.04 eV lower with no O–O or metal–metal bond. A wider search can still find lower ones. A sputtered or ALD film isn't made so, and its structure may differ.", "known_errors": "At three sites in r²SCAN with a whole hole, a 3×3×3 mesh in place of the four k-points changed the cross-section by 1% on average, and moved the edge and peaks by at most 0.1 eV, though a faint peak can come or go. No larger cell was tried, and no second code has repeated a spectrum.", "lab_check": "Six measured peaks of crystalline β-Ga₂O₃, In₂O₃ and Mg(OH)₂ were compared with our nearest ones. On the scale that we had fixed beforehand, from the highest peaks of ZnO and MgO, r²SCAN's with a whole hole were 1.0 eV off on average, or 30% of the peaks' spacing, which misses our bar of 15%. That matched different peaks of MgO, so after seeing the spectra we set the scale here on ZnO alone. On it the miss is 0.5 eV (15%) with a whole hole in either functional, which is no fresh test. Half a hole does as well on the oxides, but gives no separate first peak in the hydroxide. The heights weren't checked, and we found no measured spectrum of a film like these or of a defect.", "series": "O K edges: oxygen vacancies in amorphous In–Ga oxide (In:Ga = 1:2)", "cell": {"name": "cell 1, site 152", "atoms_with_no_defect": "In24 Ga48 O108", "side_Å": 13.02, "film's_density_g/cm³": 5.82}, "charge": "0", "metals_about_the_vacant_site_in_the_perfect_film": "InGa2", "atoms_within_4_Å_of_the_defect_or_described_below,_by_their_numbers_in_this_cell,_xyz_in_Å": "the vacant site: 0.00 0.00 0.00; Ga 52: 0.22 0.09 1.42; O 137: -1.52 0.31 0.78; Ga 27: -1.70 0.05 -1.13; In 2: 1.97 0.57 -0.36; O 107: -0.44 -1.18 -1.95; O 94: 1.07 2.56 -0.54; O 124: 0.24 1.83 2.23; O 132: 0.16 -1.27 2.70; O 136: 2.06 0.15 -2.33; O 77: -0.43 -3.10 0.18; O 110: -1.31 1.33 -2.56; Ga 35: -1.00 3.00 1.33; Ga 38: 0.46 -3.04 -1.52; O 91: -2.85 -1.79 -1.12; O 90: -3.41 0.83 -0.88; O 176: -1.75 3.23 -0.34; O 149: 2.26 -2.63 -1.33; Ga 61: -3.26 -0.12 1.76; Ga 42: -2.27 -2.93 0.23; O 159: -2.64 -1.96 1.78; In 7: -0.40 3.24 -1.94; In 13: 0.80 -0.54 -3.72", "O": "atom 90", "is": "the most changed O within 4 Å", "neighbours_(and_how_many_O_each_metal_has)": "Ga at 1.90 Å (5 O), In at 2.04 Å (6 O), In at 2.07 Å (5 O)", "from_the_defect_Å": 3.62, "in_the_perfect_film": "Ga at 2.05 Å (5 O), In at 2.13 Å (4 O), Ga at 2.14 Å (6 O), In at 2.17 Å (6 O)", "moved_from_there_Å": 0.61, "initial-state_shift_in_r²SCAN_eV": -0.45, "of_which_the_change_from_the_perfect_film_eV": -0.81, "absorption_in_the_perfect_film": {"cross-section_in_Mb_at_every_0.5_eV_from_528_eV": {"r²SCAN, whole hole": "0.00 0.00 0.00 0.00 0.00 0.02 0.08 0.19 0.35 0.66 0.91 0.92 0.91 0.79 0.66 0.66 0.66 0.61 0.54 0.57 0.69 0.85 0.91 0.83 0.74 0.66 0.58 0.54 0.52 0.46 0.42 0.40 0.38 0.36 0.32 0.27 0.25 0.25 0.25 0.27 0.30", "r²SCAN, half a hole": "0.00 0.00 0.00 0.00 0.01 0.03 0.11 0.23 0.43 0.69 0.84 0.92 0.96 0.82 0.80 0.83 0.76 0.67 0.62 0.65 0.80 0.97 1.00 0.97 0.95 0.89 0.77 0.72 0.68 0.60 0.55 0.52 0.50 0.45 0.37 0.32 0.30 0.29 0.30 0.32 0.33", "LAK, whole hole": "0.00 0.00 0.00 0.00 0.00 0.02 0.10 0.20 0.36 0.66 0.86 0.88 0.88 0.76 0.66 0.68 0.64 0.58 0.52 0.54 0.66 0.79 0.83 0.77 0.72 0.66 0.57 0.53 0.51 0.46 0.41 0.40 0.38 0.37 0.32 0.27 0.25 0.25 0.25 0.27 0.30"}, "peaks_in_eV_(and_Mb)": {"r²SCAN, whole hole": "533.2 (0.93), 538.9 (0.91)", "r²SCAN, half a hole": "533.8 (0.96), 535.4 (0.83), 538.8 (1.00)", "LAK, whole hole": "533.8 (0.88), 538.8 (0.83)"}, "edge_eV": {"r²SCAN, whole hole": 531.74, "r²SCAN, half a hole": 531.57, "LAK, whole hole": 531.69}, "mean_energy_eV": {"r²SCAN, whole hole": 538.42, "r²SCAN, half a hole": 538.66, "LAK, whole hole": 538.43}}, "absorption_with_the_defect": {"cross-section_in_Mb_at_every_0.5_eV_from_528_eV": {"r²SCAN, whole hole": "0.00 0.00 0.00 0.00 0.00 0.02 0.07 0.25 0.56 0.74 0.65 0.54 0.49 0.45 0.50 0.55 0.58 0.63 0.65 0.69 0.96 1.14 0.97 0.76 0.68 0.62 0.58 0.56 0.55 0.55 0.50 0.44 0.41 0.39 0.34 0.33 0.36 0.33 0.30 0.29 0.28", "r²SCAN, half a hole": "0.00 0.00 0.00 0.00 0.01 0.05 0.15 0.35 0.60 0.72 0.62 0.54 0.50 0.52 0.54 0.54 0.58 0.62 0.60 0.77 1.12 1.19 1.03 0.91 0.85 0.80 0.78 0.75 0.74 0.71 0.64 0.58 0.55 0.47 0.44 0.45 0.41 0.36 0.35 0.33 0.32", "LAK, whole hole": "0.00 0.00 0.00 0.00 0.00 0.02 0.09 0.29 0.58 0.69 0.59 0.51 0.47 0.46 0.53 0.54 0.56 0.62 0.63 0.67 0.92 1.07 0.91 0.72 0.65 0.59 0.56 0.55 0.54 0.54 0.50 0.43 0.40 0.38 0.34 0.34 0.35 0.31 0.28 0.28 0.28"}, "peaks_in_eV_(and_Mb)": {"r²SCAN, whole hole": "532.5 (0.74), 538.5 (1.14)", "r²SCAN, half a hole": "532.4 (0.72), 538.3 (1.21)", "LAK, whole hole": "532.4 (0.69), 538.4 (1.07)"}, "edge_eV": {"r²SCAN, whole hole": 531.5, "r²SCAN, half a hole": 531.29, "LAK, whole hole": 531.43}, "mean_energy_eV": {"r²SCAN, whole hole": 538.88, "r²SCAN, half a hole": 539.15, "LAK, whole hole": 538.87}}, "change_from_the_perfect_film_eV": {"edge": {"r²SCAN, whole hole": -0.24, "r²SCAN, half a hole": -0.29, "LAK, whole hole": -0.26}, "mean energy": {"r²SCAN, whole hole": 0.45, "r²SCAN, half a hole": 0.49, "LAK, whole hole": 0.44}}, "run_times": ["r²SCAN ground state, with core levels and field gradients, in VASP, 2 runs (179 to 180 atoms): 533 to 574 s each on 16 vCPUs (AMD EPYC, Intel Xeon).", "r²SCAN single point with a core hole, and its absorption at that density, in VASP, 2 runs (179 to 180 atoms): 2,585 to 4,848 s each on 16 vCPUs (AMD EPYC, Intel Xeon).", "r²SCAN single point with half a core hole, and its absorption at that density, in VASP, 2 runs (179 to 180 atoms): 3,189 to 3,201 s each on 16 vCPUs (AMD EPYC, Intel Xeon).", "LAK single point with a core hole, and its absorption at that density, in VASP, 2 runs (179 to 180 atoms): 2,732 to 2,980 s each on 16 vCPUs (AMD EPYC).", "LAK ground state, with core levels and field gradients, in VASP, 2 runs (179 to 180 atoms): 874 to 1,027 s each on 16 vCPUs (AMD EPYC, Intel Xeon)."]}